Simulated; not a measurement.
{"title": "Ligand's removal by a hydrogen atom, on α-cristobalite SiO₂(101) with 4.9 single silanols per nm²: first Hf(NEt₂)₄ binds at O–H and loses NEt₂ as HNEt₂; and in this step an H atom takes the grafted group's NEt₂, as HNEt₂", "sort": "ligand's removal by a hydrogen atom", "process": "Steps of this sort occur in a plasma's half-cycle of atomic layer deposition. These molecules and this surface are one of many combinations that were calculated for comparison, and need not be a working process.", "equation": "O–Hf(NEt₂)₃* + H → O–Hf(NEt₂)₂* + HNEt₂", "notation": "A star marks what is bound to the surface. The atoms before a grafted atom count the surface's hydrogens that its ligands have taken, and it may be bonded to more. NEt₂ is diethylamido.", "surface": "α-cristobalite SiO₂(101) with 4.9 single silanols per nm², carrying the product of O–H* + Hf(NEt₂)₄ → O–Hf(NEt₂)₃* + HNEt₂. Its Hf atom is bonded to one O and one OH of the face's own", "molecules": ["Hf(NEt₂)₄, tetrakis(diethylamido)hafnium", "H, hydrogen atom", "HNEt₂, diethylamine"], "series": [{"series": "on α-cristobalite SiO₂(101) with 4.9 single silanols per nm²: first M(NEt₂)₄ binds at O–H and loses NEt₂ as HNEt₂; and in this step an H atom takes the grafted group's NEt₂, as HNEt₂", "what_changes": "the central atom M", "here": "Hf"}, {"series": "on α-cristobalite SiO₂(101) with 4.9 single silanols per nm²: first HfL₄ binds at O–H and loses L as HL; and in this step an H atom takes the grafted group's L, as HL", "what_changes": "the ligand L", "here": "NEt₂"}], "method": {"slab": "The slab was cut from the bulk crystal, with two sheets of tetrahedra. Its lowest layers are held at the bulk's places, and their cut bonds are capped with H. Its top was annealed with the learned potential PET-MAD-S 1.6, and r²SCAN+rVV10 then chose among several forms. The cell has r²SCAN+rVV10's own lattice constants. For this record DFT relaxed all but the 40 held atoms of the slab's 157 (HfSi₃₂C₁₂H₄₅N₃O₆₄), in a periodic cell of 12.86 by 12.86 Å at 99° (1.63 nm²) that is 27.5 Å high.", "dft": "Plane-wave PAW DFT in our DFT code, with a cutoff of 540 eV (around which the plane waves fade out), the Γ point alone, Gaussian smearing of 0.01 eV and a dipole correction. Each gas is one molecule in a box, at the same cutoff. Structures were converged on r²SCAN+rVV10's own forces, to 0.03 eV/Å unless a doubt says otherwise, by our optimiser, in which a learned potential only chooses the next point. Each energy is then a single point with a search for lower electronic states, magnetic ones included. The values in HSE06-D3(BJ), rev-vdW-DF2, RPBE and ωB97M-V are such single points on r²SCAN+rVV10's structures, and not those methods' own minima or saddles. RPBE has no dispersion term, so can put a state that dispersion binds, as it does a large adsorbed molecule, far too high.", "search": "The radical was set down by rule at the 2 most open sites, and the path was sought in DFT from there. A wider search, with a learned potential, gave no path that DFT followed without other bonds changing. Each saddle has a negative curvature in DFT, and was followed down on both sides. Another path, or another reaction altogether, may exist.", "zero_point_terms": "They are harmonic, from the vibrations of 14 atoms at and around the reacting bonds, with all the others held. Each is for r²SCAN+rVV10's own states, and needn't suit a method whose value is between others. None is given for a value whose free molecule isn't wholly among those atoms.", "warnings": "The optimiser's points go through the program's interface for dynamics, which can warn of a trajectory's energy whenever the search jumps to an unrelated structure. A real change of electronic state at a given structure shows against its single point, and is then listed as a doubt."}, "known_errors": ["This sort of step hasn't been checked against measurements. Where 17 of our saddles' energies from the gas were set against experiments, mostly for small molecules on silicon and metals, r²SCAN+rVV10 was off by 0.38 eV on average (70% of their mean size), and too low in 16. On the same structures the error was 0.30 eV (55%) in rev-vdW-DF2, 0.28 eV (51%) in RPBE.", "On our structures, mostly of non-metals, VASP's single points repeated 133 of r²SCAN+rVV10's barriers to 0.008 eV on average (1% of their mean size), and 159 reaction energies to 0.012 eV (1%). A finer k-mesh moved such values by under 0.01 eV on average (under 1%), and by 0.17 eV at most.", "Energies are electronic ones, extrapolated to no smearing, with no zero-point, thermal or entropy terms and no spin–orbit coupling. They hold for this slab and coverage, and the slab's size wasn't varied for this case."], "doubts": ["Some of these results are doubtful; see the notes after them."], "reacting_bonds": {"site_and_mechanism": "at the ligand's N", "bonds_to_form": ["H158–N115"], "bonds_free_to_break_or_stay": ["Hf112–N115"]}, "outcome": "Two saddles were found on the path. The path's largest rise is from the path's end to the products apart.", "values": [{"quantity": "barrier"}, {"quantity": "saddle's energy from the gas", "definition": "The energy of saddle 1 less that of the reactants apart. It's negative where the saddle lies below the gas's level.", "eV": null}, {"quantity": "reverse barrier"}, {"quantity": "largest rise", "definition": "Each method's own largest rise from one state to a later one, between the reactants and the products, among the states that it calculated. In r²SCAN+rVV10 it's from the path's end to the products apart.", "eV": {"r²SCAN+rVV10": 0.66, "HSE06-D3(BJ)": 0.59, "rev-vdW-DF2": 0.55, "RPBE": 0.43, "ωB97M-V": 0.69}, "agreement": "The slab's 4 methods with dispersion span 0.14 eV, or 21% of r²SCAN+rVV10's value."}, {"quantity": "adsorption energy, with the surface already a radical", "definition": "The energy of intermediate 2 less that of the reactants apart. In that state the surface already has unpaired spins, so the gas isn't merely adsorbed. That state is only where the aimed path led.", "eV": {"r²SCAN+rVV10": -0.56, "HSE06-D3(BJ)": -0.36, "rev-vdW-DF2": -0.59, "RPBE": -0.51, "ωB97M-V": -0.32}, "agreement": "The slab's 4 methods with dispersion agree on the sign, and span 0.27 eV, or 48% of r²SCAN+rVV10's value. RPBE, without dispersion, has the same sign as r²SCAN+rVV10.", "zero_point_term_to_add_eV": {"r²SCAN+rVV10": 0.16}}, {"quantity": "reaction energy", "definition": "The energy of the products apart less that of the reactants apart. It's negative where the step releases energy. The surface after was relaxed from this path's end, and may not be in its lowest form.", "eV": {"r²SCAN+rVV10": 0.04, "HSE06-D3(BJ)": 0.02, "rev-vdW-DF2": -0.15, "RPBE": -1.33, "ωB97M-V": 0.22}, "agreement": "The slab's 4 methods with dispersion disagree on the sign, and span 0.37 eV. RPBE, without dispersion, has the opposite sign to r²SCAN+rVV10."}, {"quantity": "reaction energy before anything leaves", "definition": "The energy of the path's end less that of the reactants apart.", "eV": {"r²SCAN+rVV10": -0.62, "HSE06-D3(BJ)": -0.58, "rev-vdW-DF2": -0.7, "RPBE": -0.74, "ωB97M-V": -0.47}, "agreement": "The slab's 4 methods with dispersion agree on the sign, and span 0.23 eV, or 37% of r²SCAN+rVV10's value. RPBE, without dispersion, has the same sign as r²SCAN+rVV10.", "zero_point_term_to_add_eV": {"r²SCAN+rVV10": 0.32}}, {"quantity": "desorption energy of what leaves", "definition": "The energy of the products apart less that of the path's end. It includes the surface's relaxation afterwards, and no barrier to it was searched for.", "eV": {"r²SCAN+rVV10": 0.66, "HSE06-D3(BJ)": 0.59, "rev-vdW-DF2": 0.55, "RPBE": -0.59, "ωB97M-V": 0.69}, "agreement": "The slab's 4 methods with dispersion agree on the sign, and span 0.14 eV, or 21% of r²SCAN+rVV10's value. RPBE, without dispersion, has the opposite sign to r²SCAN+rVV10."}], "notes": ["Where two minima follow each other on the path, the saddle between them wasn't located. They can differ in conformation or in bonding.", "A separate search over sites and conformers found no product of this equation alone that lies more than 0.05 eV below this path's.", "ωB97M-V's values are less sure, since the program warned of the path's start (unfinished search)."], "states": {"about": "All of these are r²SCAN+rVV10's, unless a key names another method. An atom's number is its place in the cell, and a bonded neighbour is any atom within about 1.3 times the sum of the covalent radii, which at a saddle can be a mere contact. Energies count from the surface before the step, with any arriving gas far away. An imaginary wavenumber is from DFT's curvature along a direction that the optimiser's model gave, so its size is a lower limit. Stiff vibrations are the harmonic ones above 1300 cm⁻¹, of the atoms around the reacting bonds alone. Atoms' moments are Hirshfeld's. A slab's gap and edges are those of the whole thin slab at its k-points, surface states and underside included, so they aren't the material's own. Where a molecule has no bound empty level, its LUMO is a state of its box. The dipole is the whole cell's, and is positive where its positive end is on top.", "in_order": [{"state": "the surface before the step", "is": "a minimum", "lengths_Å": {"Hf112–N115": 2.12}, "bonded_neighbours_Å": {"Hf112": "O98 1.99, O104 2.52, N130 2.02, N145 2.05, N115 2.12", "N115": "C114 1.47, C116 1.48, Hf112 2.12"}, "bader_charges_e": {"Hf112": 2.51, "N115": -1.27}, "gap_eV": {"r²SCAN+rVV10": 3.78, "HSE06-D3(BJ)": 4.58}, "band_edges_from_the_vacuum_eV": {"r²SCAN+rVV10": {"highest_filled": -4.93, "lowest_empty": -1.16}, "HSE06-D3(BJ)": {"highest_filled": -5.55, "lowest_empty": -0.97}}, "dipole_e_Å": 0.32}, {"state": "the arriving gas", "is": "an atom of H", "bonded_neighbours_Å": {"H158": "none"}, "bader_charges_e": {"H158": 0.0}, "moments_muB": {"molecule": 1.0, "H158": 1.0}}, {"state": "the path's start", "is": "a minimum", "energy_eV": -0.1, "lengths_Å": {"H158–N115": 3.76, "Hf112–N115": 2.13}, "bonded_neighbours_Å": {"Hf112": "O98 1.99, O104 2.51, N130 2.02, N145 2.05, N115 2.13", "N115": "C114 1.47, C116 1.48, Hf112 2.13", "H158": "none"}, "bader_charges_e": {"Hf112": 2.52, "N115": -1.27, "H158": -0.01}, "moments_muB": {"cell": 1.0, "H158": 0.83}, "gap_eV": {"r²SCAN+rVV10": 2.17, "HSE06-D3(BJ)": 3.73}, "dipole_e_Å": 0.31}, {"state": "intermediate 1", "is": "a minimum", "energy_eV": -0.09, "lengths_Å": {"H158–N115": 3.96, "Hf112–N115": 2.12}}, {"state": "saddle 1", "is": "a saddle", "energy_eV": 0.29, "lengths_Å": {"H158–N115": 2.32, "Hf112–N115": 2.11}, "angles_deg": {"Hf112–N115–H158": 113}, "imaginary_wavenumber_per_cm": 441, "bonded_neighbours_Å": {"Hf112": "O98 2.01, O104 2.54, N130 2.01, N145 2.05, N115 2.11", "N115": "C114 1.47, C116 1.48, Hf112 2.11", "H158": "none"}, "bader_charges_e": {"Hf112": 2.52, "N115": -1.23, "H158": -0.04}, "moments_muB": {"cell": 1.0, "H158": 0.66, "N115": 0.11}, "gap_eV": {"r²SCAN+rVV10": 2.02, "HSE06-D3(BJ)": 2.99}, "dipole_e_Å": 0.27}, {"state": "intermediate 2", "is": "a minimum", "energy_eV": -0.56, "lengths_Å": {"H158–N115": 2.02, "Hf112–N115": 2.29}, "bonded_neighbours_Å": {"Hf112": "H158 1.95, O98 2.00, O104 2.50, N130 2.02, N145 2.08, N115 2.29", "N115": "C114 1.46, C116 1.46, Hf112 2.29", "H158": "Hf112 1.95"}, "bader_charges_e": {"Hf112": 2.5, "N115": -0.96, "H158": -0.45}, "moments_muB": {"cell": 1.0, "N115": 0.58}, "gap_eV": {"r²SCAN+rVV10": 1.47, "HSE06-D3(BJ)": 2.36}, "dipole_e_Å": 0.5, "other_bonds_since_the_reactants": "Hf112–H158 formed"}, {"state": "saddle 2", "is": "a saddle", "energy_eV": -0.33, "lengths_Å": {"H158–N115": 1.35, "Hf112–N115": 2.28}, "angles_deg": {"Hf112–N115–H158": 63}, "imaginary_wavenumber_per_cm": 1020, "bonded_neighbours_Å": {"Hf112": "O98 2.00, O104 2.48, N130 2.02, N145 2.07, N115 2.28, H158 2.05", "N115": "H158 1.35, C114 1.47, C116 1.47, Hf112 2.28", "H158": "N115 1.35, Hf112 2.05"}, "bader_charges_e": {"Hf112": 2.47, "N115": -1.09, "H158": -0.14}, "moments_muB": {"cell": 1.0, "N115": 0.3, "Hf112": 0.17, "H158": 0.15}, "gap_eV": {"r²SCAN+rVV10": 1.54, "HSE06-D3(BJ)": 2.22}, "dipole_e_Å": 0.39}, {"state": "the path's end", "is": "a minimum", "energy_eV": -0.62, "lengths_Å": {"H158–N115": 1.03, "Hf112–N115": 2.49}, "bonded_neighbours_Å": {"Hf112": "O98 1.99, O104 2.49, N130 2.03, N145 2.09, N115 2.49", "N115": "H158 1.03, C114 1.49, C116 1.49, Hf112 2.49", "H158": "N115 1.03"}, "bader_charges_e": {"Hf112": 2.17, "N115": -1.1, "H158": 0.34}, "moments_muB": {"cell": 1.0, "Hf112": 0.48, "H109": 0.13}, "gap_eV": {"r²SCAN+rVV10": 1.54, "HSE06-D3(BJ)": 2.01}, "dipole_e_Å": 0.51}, {"state": "the surface after the step", "is": "a minimum", "stiff_vibrations_per_cm": [3721], "bonded_neighbours_Å": {"Hf112": "O98 1.97, O104 2.48, N130 2.01, N145 2.02, C146 2.78"}, "bader_charges_e": {"Hf112": 1.97}, "moments_muB": {"cell": 1.0, "Hf112": 0.68}, "gap_eV": {"r²SCAN+rVV10": 1.81, "HSE06-D3(BJ)": 2.19}, "band_edges_from_the_vacuum_eV": {"r²SCAN+rVV10": {"highest_filled": -3.49, "lowest_empty": -1.67}, "HSE06-D3(BJ)": {"highest_filled": -3.74, "lowest_empty": -1.54}}, "dipole_e_Å": 0.21}, {"state": "the leaving gas", "is": "a molecule of C₄H₁₁N", "lengths_Å": {"H158–N115": 1.02}, "bonded_neighbours_Å": {"N115": "H158 1.02, C116 1.45, C114 1.45", "H158": "N115 1.02"}, "bader_charges_e": {"N115": -1.04, "H158": 0.33}, "homo_lumo_gap_eV": {"r²SCAN+rVV10": 5.15, "HSE06-D3(BJ)": 5.58}}]}, "structures": {"about": "Positions in Å of the reacting groups and the atoms that hold them, with the vacuum along +z. The slab is periodic in its plane, so two bonded atoms may be printed a cell apart. The minima and saddles are r²SCAN+rVV10's.", "the path's start": "O98 1.59 11.29 13.80; O104 4.60 11.70 14.19; Hf112 2.47 11.70 15.54; C113 5.28 14.53 16.02; C114 3.93 14.58 15.32; N115 2.85 13.77 15.88; C116 2.31 14.37 17.12; C117 2.90 13.84 18.42; H118 6.00 15.13 15.46; H119 5.67 13.51 16.06; H120 5.24 14.93 17.03; H121 3.60 15.64 15.29; H122 4.06 14.31 14.27; H123 1.23 14.20 17.15; H124 2.45 15.46 17.07; H125 3.98 14.00 18.48; H126 2.72 12.76 18.52; H127 2.44 14.33 19.28; N130 0.82 11.56 16.69; N145 3.64 10.32 16.50; H158 3.13 17.49 15.43", "saddle 1": "O98 1.61 11.28 13.89; O104 4.61 11.71 14.19; Hf112 2.53 11.61 15.64; C113 5.40 14.44 16.03; C114 3.94 14.47 15.60; N115 3.04 13.55 16.31; C116 2.86 13.90 17.73; C117 3.68 13.10 18.73; H118 5.98 15.14 15.42; H119 5.83 13.45 15.91; H120 5.52 14.75 17.07; H121 3.57 15.50 15.73; H122 3.88 14.27 14.53; H123 1.81 13.77 17.99; H124 3.08 14.97 17.85; H125 4.76 13.19 18.56; H126 3.42 12.04 18.69; H127 3.47 13.45 19.75; N130 0.95 11.38 16.87; N145 3.75 10.13 16.38; H158 1.23 14.99 16.41", "saddle 2": "O98 1.62 11.17 13.89; O104 4.63 11.67 14.16; Hf112 2.58 11.66 15.57; C113 6.06 13.97 16.24; C114 4.65 14.31 15.80; N115 3.61 13.50 16.44; C116 3.16 14.02 17.74; C117 3.66 13.22 18.93; H118 6.77 14.63 15.71; H119 6.32 12.94 15.99; H120 6.20 14.12 17.31; H121 4.44 15.37 15.99; H122 4.55 14.19 14.72; H123 2.06 14.01 17.74; H124 3.47 15.07 17.84; H125 4.75 13.23 19.00; H126 3.33 12.18 18.86; H127 3.26 13.64 19.86; N130 0.98 11.59 16.79; N145 3.74 10.18 16.44; H158 2.59 13.71 15.58", "the path's end": "O98 1.56 11.10 13.92; O104 4.59 11.78 14.20; Hf112 2.51 11.70 15.56; C113 5.94 14.13 16.26; C114 4.51 14.53 15.96; N115 3.46 13.72 16.65; C116 3.34 14.02 18.11; C117 3.97 13.00 19.04; H118 6.61 14.82 15.74; H119 6.17 13.13 15.92; H120 6.16 14.20 17.33; H121 4.36 15.58 16.22; H122 4.31 14.43 14.89; H123 2.27 14.06 18.31; H124 3.74 15.02 18.30; H125 5.05 12.96 18.93; H126 3.57 12.01 18.85; H127 3.74 13.27 20.07; N130 0.91 11.71 16.80; N145 3.82 10.33 16.43; H158 2.60 14.07 16.23"}, "notes_on_the_results": {"doubts": ["In intermediate 2 the surface's own atoms have moments of 0.9 μB in all, where they had almost none. So an electron has already passed, or a bond has opened, and any value that counts from that state isn't from the unreacted gas.", "Another proposed path, which might be lower, came to nothing in DFT. It reacted in another way first."]}, "run_times": ["search for the lowest product with the learned potential PET-MAD and D3(BJ), 2 runs (158 to 173 atoms): 799 to 1,316 s each on 16 vCPUs (AMD EPYC).", "first guesses at the step's saddles with the learned potential PET-MAD and D3(BJ) (173 atoms): 710 s on 16 vCPUs (Intel Xeon).", "relaxations with a learned potential, and not DFT (157 atoms): 65 s on one shared H100.", "checks of the proposed structures with the learned potential PET-MAD and D3(BJ) (173 atoms): 97 s on 8 vCPUs (AMD EPYC).", "r²SCAN+rVV10 relaxation in our DFT code, with the learned potential PET-MAD choosing the steps, 10 runs (112 to 157 atoms): 40 to 687 s each on 16 vCPUs (AMD EPYC, Intel Xeon).", "r²SCAN+rVV10 single point in our DFT code, with a search for lower electronic states, 16 runs (112 to 158 atoms): 43 to 408 s each on 16 vCPUs (AMD EPYC, Intel Xeon, Intel Xeon 6975P-C).", "r²SCAN+rVV10 relaxation of a molecule in our DFT code, with the learned potential PET-MAD choosing the steps (61 atoms): 201 s on 16 vCPUs (AMD EPYC).", "r²SCAN+rVV10 single point of a molecule in our DFT code, with a search for lower electronic states (61 atoms): 147 s on 16 vCPUs (AMD EPYC).", "search for the step's paths with the learned potential PET-MAD and D3(BJ) (158 atoms): 8,371 s on 16 vCPUs (Intel Xeon).", "r²SCAN+rVV10 relaxation of a molecule in our DFT code, with the learned potential PET-MAD choosing the steps, 3 runs (1 to 16 atoms): 23 to 27 s each on 8 vCPUs (AMD EPYC).", "r²SCAN+rVV10 single point of a molecule in our DFT code, with a search for lower electronic states, 3 runs (1 to 16 atoms): 27 to 28 s each on 8 vCPUs (AMD EPYC).", "r²SCAN+rVV10 search for saddles and their ends in our DFT code, with the learned potential PET-MAD choosing the steps, 2 runs (158 atoms): 14,279 to 16,038 s each on 16 vCPUs (Intel Xeon).", "rev-vdW-DF2 single point in our DFT code, with a search for lower electronic states, 3 runs (142 to 157 atoms): 75 to 246 s each on 16 vCPUs (AMD EPYC 9755, AMD EPYC 9R45, Intel Xeon).", "RPBE single point in our DFT code, with a search for lower electronic states, 3 runs (142 to 157 atoms): 36 to 170 s each on 16 vCPUs (AMD EPYC, Intel Xeon).", "HSE06-D3(BJ) single point in our DFT code, with a search for lower electronic states, 3 runs (142 to 157 atoms): 235 to 1,046 s each on 16 vCPUs (AMD EPYC, Intel Xeon).", "ωB97M-V single point in our DFT code, with a search for lower electronic states, 3 runs (142 to 157 atoms): 661 to 1,960 s each on 16 vCPUs (AMD EPYC, Intel Xeon).", "rev-vdW-DF2 single point of a molecule in our DFT code, with a search for lower electronic states, 2 runs (1 to 16 atoms): 17 to 53 s each on 8 vCPUs (AMD EPYC).", "RPBE single point of a molecule in our DFT code, with a search for lower electronic states, 2 runs (1 to 16 atoms): 10 to 22 s each on 8 vCPUs (AMD EPYC, Intel Xeon).", "HSE06-D3(BJ) single point of a molecule in our DFT code, with a search for lower electronic states, 2 runs (1 to 16 atoms): 9 to 25 s each on 8 vCPUs (AMD EPYC).", "ωB97M-V single point of a molecule in our DFT code, with a search for lower electronic states, 2 runs (1 to 16 atoms): 31 to 61 s each on 8 vCPUs (AMD EPYC).", "r²SCAN+rVV10 force constants by finite differences in our DFT code, 8 runs (142 to 158 atoms): 1,344 to 4,753 s each on 16 vCPUs (AMD EPYC, AMD EPYC 9755, Intel Xeon, Intel Xeon 6975P-C).", "r²SCAN+rVV10 force constants by finite differences in our DFT code, 2 runs (1 to 16 atoms): 34 to 371 s each on 8 vCPUs (AMD EPYC).", "rev-vdW-DF2 single points on 6 structures in our DFT code, with a search for lower electronic states (158 atoms): 835 s on 16 vCPUs (AMD EPYC 9755).", "RPBE single points on 6 structures in our DFT code, with a search for lower electronic states (158 atoms): 629 s on 16 vCPUs (AMD EPYC 9755).", "HSE06-D3(BJ) single points on 6 structures in our DFT code, with a search for lower electronic states (158 atoms): 114 s on one H100.", "ωB97M-V single points on 6 structures in our DFT code, with a search for lower electronic states (158 atoms): 650 s on one H100."]}